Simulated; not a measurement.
{"formula": "NaLiB2N2H10", "space_group": "P-1", "property": "effective masses", "method": {"name": "r²SCAN+rVV10 without spin–orbit coupling or phonons, as the bare bands' conductivity masses, averaged over each edge's carriers at 300 K", "program": "The DFT code and BoltzTraP2 26.3.1", "known_error": "In our tests against HSE06 with spin–orbit coupling, r²SCAN's mean masses were 8% off for the electrons of 12 semiconductors and 13% off for the holes of nine, which were mostly too light."}, "notes": ["A carrier's mass is the harmonic mean over directions.", "The distance to the next band is the least at one k-point, among the states within 0.1 eV of the edge.", "Coordinates of k are in the reciprocal axes of the conventional cell.", "The remaining notes are on the crystal's structure and ground state.", "The gap in r²SCAN+rVV10 is typically 20 to 30% too narrow, by our tests."], "caution": "The crystal's structure or ground state is in some doubt; see the notes after the results.", "structure": {"cell": {"a": 4.867, "b": 6.816, "c": 8.739, "alpha": 102.79, "beta": 102.88, "gamma": 102.53}, "sites": [["Na", "2i", 0.1581, 0.2684, 0.4799], ["Li", "2i", 0.4766, 0.0569, 0.8651], ["B", "2i", -0.0078, 0.8708, 0.2567], ["B", "2i", 0.3962, 0.6748, 0.7019], ["N", "2i", 0.1539, 0.7517, 0.1522], ["N", "2i", 0.5412, 0.7744, 0.8893], ["H", "2i", 0.0342, 0.9703, 0.7851], ["H", "2i", 0.1388, 0.5748, 0.6758], ["H", "2i", 0.14, 0.927, 0.4003], ["H", "2i", 0.2113, 0.6392, 0.2013], ["H", "2i", 0.0228, 0.6725, 0.0373], ["H", "2i", 0.2566, 0.2317, 0.7511], ["H", "2i", 0.2371, 0.1824, 0.0899], ["H", "2i", 0.4017, 0.812, 0.6303], ["H", "2i", 0.5002, 0.3387, 0.0534], ["H", "2i", 0.5257, 0.554, 0.642]], "relaxed_in": "r²SCAN+rVV10", "starting_structure": "a measured one from the Crystallography Open Database"}, "values": {"electron_mass_mₑ": 1.5, "electron_masses_by_direction_mₑ": {"at 14° from [110]": 0.87, "at 21° from [101]": 1.9, "at 14° from [1−1−1]": 4.0}, "electron_density_of_states_mass_mₑ": 2.5, "effective_density_of_conduction_states_at_300_K_per_cm3": 9.9e+19, "conduction_bottom_at": "zone-boundary point k = (0, 0, 0.5)", "distance_to_the_next_conduction_band_eV": 1.13, "hole_mass_mₑ": 2.9, "hole_masses_by_direction_mₑ": {"at 2° from a": 1.0, "at 5° from the normal to the ab plane": 18, "at 11° from the normal to the ac plane": 32}, "hole_density_of_states_mass_mₑ": 6.3, "effective_density_of_valence_states_at_300_K_per_cm3": 4e+20, "valence_top_at": "zone-boundary point k = (0.5, 0, −0.5)", "distance_to_the_next_valence_band_eV": 0.01}, "ground_state": {"method": "r²SCAN+rVV10", "program": "dft", "energy_above_hull_meV_per_atom": 35, "magnetic_order": "none"}, "notes_on_the_results": {"notes": ["The remaining notes are on the crystal's structure and ground state.", "Its volume ends 9% smaller than in the measured structure from which it began, which is beyond the usual error.", "Learned potentials relaxed some other structures of this formula and put them higher, and DFT didn't calculate them, so one may still be lower."]}, "run_times": {"this_property": ["r²SCAN+rVV10 single point with band energies, 6 runs (32 atoms, 40 k-points): from 7 s (bands at 1 k-point) to 18 s (bands at 269 k-points) on 16 vCPUs (AMD EPYC), summing to 73 s.", "BoltzTraP2, band interpolation and Boltzmann transport (32 atoms, 4 bands, 635 irreducible k-points): 10 s on 4 vCPUs (AMD EPYC).", "Together these used 20 vCPU-minutes."]}}